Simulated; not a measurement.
{"formula": "CoInTiSe3", "space_group": "P2_1/m", "property": "effective masses", "method": {"name": "r²SCAN without spin–orbit coupling or phonons, as the bare bands' conductivity masses, averaged over each edge's carriers at 300 K", "program": "The DFT code and BoltzTraP2 26.3.1", "known_error": "We have no test on magnets, whose masses depend strongly on the functional."}, "notes": ["A carrier's mass is the harmonic mean over directions.", "The distance to the next band is the least at one k-point, among the states within 0.1 eV of the edge.", "The masses are averaged over magnetic domains.", "Spin–orbit coupling on its heavy atoms can change the masses markedly.", "The moments are held in their order, which a real crystal may have lost at 300 K. Another order, even of nearly the same energy, can halve or double a heavy mass.", "The magnetic cell is 4 times as large as the crystal's primitive cell. That folds the bands, so the next band can be the same one, brought from another wavevector.", "The remaining notes are on the crystal's structure and ground state.", "r²SCAN's large moments can open a gap in a chalcogenide or pnictide of Fe, Co or Ni that is really a metal, as FeSe is, though a real gap may also be over twice as wide.", "r²SCAN can choose the wrong magnetic order, or give one to a crystal that really has none.", "r²SCAN puts the magnetic metals Cr, Fe and Co too low in energy beside many of their compounds, so this crystal's energy above the hull may be too high."], "caution": "Some of these results are doubtful; see the notes after them.", "values": {"electron_mass_mₑ": 1.9, "electron_masses_by_direction_mₑ": {"along b": 1.1, "at 11° from the normal to the ab plane": 2.4, "at 11° from a": 5.1}, "electron_density_of_states_mass_mₑ": 2.7, "effective_density_of_conduction_states_at_300_K_per_cm3": 1.1e+20, "distance_to_the_next_conduction_band_of_its_spin_eV": 0.03, "hole_mass_mₑ": 2.5, "hole_masses_by_direction_mₑ": {"at 3° from the normal to the bc plane": 1.4, "at 3° from c": 3.9, "along b": 5.3}, "hole_density_of_states_mass_mₑ": 3.7, "effective_density_of_valence_states_at_300_K_per_cm3": 1.8e+20, "distance_to_the_next_valence_band_of_its_spin_eV": 0.03}, "structure": {"cell": {"a": 8.053, "b": 3.647, "c": 10.291, "beta": 114.52}, "sites": [["Co", "2e", 0.0723, 0.25, 0.112], ["In", "2e", 0.3124, 0.25, 0.7784], ["Ti", "2e", 0.7116, 0.25, 0.6719], ["Se", "2e", 0.0756, 0.25, 0.3424], ["Se", "2e", 0.5496, 0.25, 0.3849], ["Se", "2e", 0.7579, 0.25, 0.9284]], "relaxed_in": "r²SCAN", "starting_structure": "a calculated one from the Alexandria database"}, "ground_state": {"method": "r²SCAN", "program": "dft", "energy_above_hull_meV_per_atom": 94, "magnetic_order": "antiferromagnetic"}, "notes_on_the_results": {"notes": ["The gap of these bands, 0.53 eV, is well under HSE06's, 1.00, but HSE06 can overstate the gaps of such compounds, so either may be the nearer.", "The real crystal may be a metal, without these band edges.", "The remaining notes are on the crystal's structure and ground state.", "The crystal's relaxation moved far from the starting structure.", "In its magnetic order, a distortion shifts atoms by up to 0.02 Å, which is averaged out in the structure that is given."]}, "run_times": {"this_property": ["r²SCAN single point with band energies, 10 runs (48 atoms, 36 k-points, spin-polarised): from 82 s (bands at 2 k-points) to 8.4 min (bands at 160 k-points) on 16 vCPUs (AMD EPYC), summing to 60 min.", "BoltzTraP2, band interpolation and Boltzmann transport (48 atoms, 30 bands, 508 irreducible k-points): 9 s on 4 vCPUs (AMD EPYC).", "Together these used 16 vCPU-hours."]}}